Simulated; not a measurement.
{"formula": "Y2AgBiO6", "space_group": "R3", "property": "spin–orbit splittings at the band edges", "method": {"name": "r²SCAN with spin–orbit coupling", "program": "dft", "known_error": "In our tests on 11 semiconductors with no atom heavier than tellurium, r²SCAN's split-off energies were typically 5% under the measured ones (in Carrier and Wei, arXiv:cond-mat/0403409), while its gaps are usually too narrow, and its spin splittings have had only one test against measurement (Sakano et al., arXiv:1205.3005)."}, "notes": ["The bands, and so the gap, were made self-consistent with spin–orbit coupling, with no atom moved.", "Coordinates of k are in the reciprocal axes of the conventional cell.", "The remaining notes are on the crystal's structure and ground state.", "r²SCAN puts Cu's and Ag's filled d levels too high, so such a compound's gap is typically 0.8 to 1.5 eV too narrow, and can close."], "caution": "Some of these results are doubtful; see the notes after them.", "structure": {"cell": {"a": 5.77, "c": 15.397}, "sites": [["Ag", "3a", 0, 0, 0], ["Y", "3a", 0, 0, 0.2387], ["Y", "3a", 0, 0, 0.7481], ["Bi", "3a", 0, 0, 0.5428], ["O", "9b", 0.0186, 0.3372, 0.1476], ["O", "9b", 0.076, 0.7011, 0.3039]], "relaxed_in": "r²SCAN", "starting_structure": "a calculated one from the Alexandria database"}, "values": {"r²SCAN_gap_without_the_coupling_eV": 1.05, "r²SCAN_gap_with_the_coupling_eV": 1.03, "valence_top_at": "near k = (0.42, 0.08, 0.58)", "conduction_bottom_at": "Γ", "valence_spin_splitting_meV": 26, "valence_spin_splitting_coefficient_α_eV_Å": 0.12, "conduction_spin_splitting_meV": 0, "conduction_spin_splitting_coefficient_α_eV_Å": "under 0.05"}, "ground_state": {"method": "r²SCAN", "program": "dft", "energy_above_hull_meV_per_atom": 82, "magnetic_order": "none"}, "notes_on_the_results": {"notes": ["r²SCAN's gap with the coupling, 1.03 eV, is well under HSE06's with spin–orbit coupling, 2.08, which can make the spin splittings many times too large.", "Without the coupling, neither edge is a threefold level that lies clear of the other bands, so no split-off energy is given.", "Spins at the valence edge: the band's two branches lie 26 meV apart. The edge lies 0.110 Å⁻¹ from the zone-boundary point k = (0.5, 0, 0.5), where time reversal makes them meet, and 4.6 meV higher than the band there. Near that point they part by 2αk, with a linear coefficient α of 0.12 eV Å roughly along [3 −2 −1], under 0.05 roughly along [3 2 2], and next to nothing at right angles to both. The spins mix Rashba's pattern with Dresselhaus's. Their component along any one axis makes up at most 89% of their squared length, with each direction of k weighted by its splitting squared. The points that are equivalent to it, or nearly, have other axes, and over them all the share is 85%. Rashba's pattern makes up 23% of the spins' squared length, with the same weights.", "Spins at the conduction edge: the band's two branches lie within 1 meV of each other. Near Γ they have no splitting that is linear in k, or one with a coefficient under 0.05 eV Å. The fit gives about 0.019, which is too small to be resolved here."]}, "run_times": {"this_property": ["r²SCAN+SOC single point with band energies (10 atoms, 4×4×4 k-mesh, with a search for the band edges over many further k-points): 16 s on 16 vCPUs (AMD EPYC)."]}}